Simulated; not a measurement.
{"formula": "Bi2(SO4)3", "space_group": "C2/c", "property": "Bader charges", "method": {"name": "r²SCAN, with Bader's analysis of the density", "program": "our DFT code", "known_error": "In our tests on over 100 crystals, our DFT code's and VASP's mean charges of an element differed by 0.01 e in the median, and by about 0.3 e at most, in perchlorates, where our DFT code's match a calculation with all the electrons."}, "notes": ["A Bader charge is not an oxidation state: in a salt it's usually smaller, and in an alloy it also counts how the atoms share the space.", "Our own script averages the atoms' charges, and gives any maximum of the density on a bond between two like atoms of a non-metal or metalloid to those atoms.", "The values leave out spin–orbit coupling.", "The remaining notes are on the crystal's structure and ground state.", "A crystal with this formula and space group has been made, but this one began from another, predicted structure, and needn't have the same arrangement of atoms.", "With spin–orbit coupling a gap in r²SCAN is usually too narrow, so it needn't be nearer the real one than the gap without."], "values": {"mean_charges_e": {"Bi": 2.25, "S": 4.11, "O": -1.4}, "mean_basin_volumes_Å3": {"Bi": 18.6, "S": 3.5, "O": 17.0}}, "structure": {"cell": {"a": 15.948, "b": 9.319, "c": 9.717, "beta": 125.91}, "sites": [["Bi", "8f", 0.1099, 0.2507, 0.068], ["S", "4e", 0, 0.0256, 0.25], ["S", "8f", 0.1327, 0.398, 0.7518], ["O", "8f", 0.0538, 0.1154, 0.2004], ["O", "8f", 0.0591, 0.2809, 0.6425], ["O", "8f", 0.0796, 0.0635, 0.8957], ["O", "8f", 0.0833, 0.4614, 0.1845], ["O", "8f", 0.16, 0.3805, 0.9258], ["O", "8f", 0.2261, 0.3844, 0.7567]], "relaxed_in": "r²SCAN", "starting_structure": "a calculated one from the Alexandria database"}, "ground_state": {"method": "r²SCAN", "program": "our DFT code", "energy_above_hull_meV_per_atom": 32, "magnetic_order": "none"}, "notes_on_the_results": {"notes": ["The basins leave out 14% of the cell, where the density is under 0.001 electrons per bohr³.", "The remaining notes are on the crystal's structure and ground state.", "The crystal lies 32 meV per atom above another structure of this formula, one from the Materials Project in space group C2/c too but with its atoms arranged differently.", "Without spin–orbit coupling, a wide gap in r²SCAN of an oxide of Bi is typically within about 10% of the measured edge of absorption."]}, "run_times": {"this_property": ["Our DFT code, r²SCAN single point with Bader charges (34 atoms, 4×4×4 k-mesh): 35 s on 16 vCPUs (AMD EPYC)."]}}